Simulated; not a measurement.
{"formula": "Ca6Al2Sn", "space_group": "Immm", "property": "plasma frequency and Fermi velocity", "method": {"name": "r²SCAN", "program": "The DFT code and BoltzTraP2 26.3.1", "known_error": "In our tests on 28 metals, its plasma frequencies missed the measured ones by 13% in the median and were mostly too high, most of all in the magnets Fe and FeSn, at 1.7 and 2.6 times the measured."}, "notes": ["BoltzTraP2 interpolated the bands from 2112 irreducible k-points. The sums over the Fermi surface are at 300 K, without spin–orbit coupling. The plasma frequency is Drude's, unscreened. All electrons are taken to have one mean free path λ, which isn't calculated. Correlations that make electrons heavier are left out.", "These are the figures of the magnetic order that is given, and can change much with that order."], "caution": "The crystal's structure or ground state is in some doubt; see the notes after the results.", "values": {"plasma_frequency_eV": 1.96, "rms_fermi_velocity_1e5_m_per_s": 3.27, "resistivity_times_mean_free_path_1e-16_ohm_m2": 52.3, "lowest_plasma_frequency_eV": 0.98, "highest_plasma_frequency_eV": 2.83, "resistivity_times_mean_free_path_along_best_axis_1e-16_ohm_m2": 35.0, "resistivity_times_mean_free_path_along_worst_axis_1e-16_ohm_m2": 149}, "structure": {"cell": {"a": 10.173, "b": 10.17, "c": 11.125}, "sites": [["Ca", "8l", 0, 0.2033, 0.1686], ["Ca", "8m", 0.3001, 0, 0.2458], ["Ca", "8n", 0.3181, 0.2728, 0], ["Al", "4e", 0.1466, 0, 0], ["Al", "4i", 0, 0, 0.3836], ["Sn", "2b", 0, 0.5, 0.5], ["Sn", "2d", 0.5, 0, 0.5]], "relaxed_in": "r²SCAN", "starting_structure": "a calculated one from the Alexandria database"}, "ground_state": {"method": "r²SCAN", "program": "dft", "energy_above_hull_meV_per_atom": 65, "magnetic_order": "antiferromagnetic"}, "notes_on_the_results": {"notes": ["The plasma frequency is 2.83 eV along a, 1.59 along c and 0.98 along b, with a root mean square of 1.96. On their own k-mesh, these sums have 0.44 states per eV and atom at the Fermi level.", "The resistivity times λ is 35.0 × 10⁻¹⁶ Ω m² along a, 45.2 along c and 149 along b, with a harmonic mean of 52.3.", "The remaining notes are on the crystal's structure and ground state.", "Each spin is spread over several atoms or lies between them. The spin density's absolute value adds up to 1.50 μB per formula unit, and the moments within atomic spheres, without their signs, to 0.04. The state that counts as parallel spins has a net moment of 0.90 μB per formula unit, though part of that state's own spin density is opposed, so that its absolute value adds up to 1.68. DFT often gives a metal weak moments that the real one lacks, so this one's may not be real.", "A further run with spin–orbit coupling ended with markedly other moments than the ground state's, which may or may not be the coupling's doing."]}, "run_times": {"this_property": ["r²SCAN single point with band energies, 11 runs (18 atoms, 192 k-points, spin-polarised): from 1.9 min (bands at 116 k-points) to 14 min (bands at 779 k-points) on 16 vCPUs (Intel Xeon), summing to 58 min.", "BoltzTraP2, band interpolation and Boltzmann transport, 5 runs (18 atoms, 14 bands): from 4 s (39 irreducible k-points) to 21 s (2,112 irreducible k-points) on 16 vCPUs, summing to 42 s.", "Together these used 16 vCPU-hours."]}}